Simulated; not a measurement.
{"formula": "AgMnSe2", "space_group": "P-3m1", "property": "band gap", "method": {"name": "HSE06, without phonons or spin–orbit coupling", "program": "dft", "known_error": "In our tests HSE06 and r²SCAN disagreed on which magnets are half-metals, as on Co₂MnSi and Co₂FeSi, and we have no test of one spin's gap against measurement."}, "notes": ["HSE06 exaggerates a metal's splitting of the spins, and can make a half-metal of one that really has no such gap, or no moments.", "The calculation keeps the crystal's symmetry, so it could miss a gap that needs orbitals or charges to order, or atoms to pair.", "The remaining notes are on the crystal's structure and ground state.", "Without a U, r²SCAN can turn an insulating sulfide or selenide with moments into a metal, as r²SCAN did GaV₄S₈ in our tests, though most such metals had no gap in HSE06 either.", "r²SCAN can give a metal moments that are too large, or that the real one lacks, and can choose the wrong order."], "caution": "The crystal's structure or ground state is in some doubt; see the notes after the results.", "values": {"band_gap_eV": 0.0, "gap_of_one_spin_eV": 2.3}, "structure": {"cell": {"a": 3.818, "c": 6.433}, "sites": [["Ag", "1a", 0, 0, 0], ["Mn", "1b", 0, 0, 0.5], ["Se", "2d", "1/3", "2/3", 0.2767]], "relaxed_in": "r²SCAN", "starting_structure": "a calculated one from the Alexandria database"}, "ground_state": {"method": "r²SCAN", "program": "dft", "energy_above_hull_meV_per_atom": 26, "band_gap_eV": 0.0, "magnetic_order": "ferromagnetic", "kind_of_order_is_decided_in_this_method": false}, "notes_on_the_results": {"notes": ["It is a half-metal in HSE06: the minority spin has a gap of 2.30 eV, with the Fermi level about 0.3 eV above the gap's lower edge.", "In r²SCAN it is a half-metal too.", "The remaining notes are on the crystal's structure and ground state.", "The crystal's relaxation began in space group R-3m with 4 atoms in the primitive cell, and didn't keep that symmetry.", "The magnetic order is undecided, since an order that lay near or below parallel spins in rougher runs has no final run on this structure."]}, "run_times": {"this_property": ["HSE06 single point with band energies, 2 runs (4 atoms, 196 k-points, bands at 7 k-points, spin-polarised): 47 to 58 s each on 16 vCPUs (Intel Xeon).", "PBEsol+U single point, 2 runs (4 atoms, 36 k-points, spin-polarised): 3 to 5 s each on 4 vCPUs (Intel Xeon).", "PBEsol+U search for the lowest filling of the orbitals (4 atoms, 36 k-points, spin-polarised, light settings): 4 s on 4 vCPUs (Intel Xeon).", "Together these used 29 vCPU-minutes."]}}